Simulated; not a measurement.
{"title": "an adsorbed Cu atom taking H from the terrace, and leaving as CuH, on Cu(100) with 1 H on the cell's terrace", "sort": "a metal adatom's uptake of a ligand, and its desorption", "process": "chemical etching, by neutral molecules or atoms in a vacuum, with no ions, light or solvent", "equation": "*Cu + *H → CuH(g)", "notation": "A star marks an atom or group that is bound to the metal, and (g) one molecule in the gas. The adatom is written with every ligand that touches it, whether or not that also touches the terrace.", "surface": "Cu(100), with one Cu adatom as *Cu, and 1 further H on the terrace in each cell (1.0 per nm²). A learned potential relaxed 204 arrangements, and DFT 3 of the lowest that have just those ligands on the adatom, a further H near it and a whole terrace. The lowest that kept those ligands and the terrace in DFT is used, and another form may be lower.", "series": [{"series": "A metal's adatom takes a ligand from the terrace and desorbs (the element that it takes: H; the atoms of that element that it already has: 0; its other ligands, which are O atoms: 0; the atoms of that element on the cell's terrace: 1)", "what_changes": "the metal and its face", "here": "Cu on Cu(100)"}, {"series": "A metal's adatom takes a ligand from the terrace and desorbs (the metal and its face: Cu on Cu(100); the atoms of that element that it already has: 0; its other ligands, which are O atoms: 0; the atoms of that element on the cell's terrace: 1)", "what_changes": "the element that it takes", "here": "H"}, {"series": "A metal's adatom takes a ligand from the terrace and desorbs (the metal and its face: Cu on Cu(100); the element that it takes: H; its other ligands, which are O atoms: 0; the atoms of that element on the cell's terrace: 1)", "what_changes": "the atoms of that element that it already has", "here": 0}], "method": {"slab": "The slab was cut from the bulk crystal, with 4 atomic layers. The lowest 2 are held at the bulk's places. For this record DFT relaxed all but the 32 held atoms of the slab's 66 (Cu₆₅H), in a periodic cell of 10.07 by 10.07 Å at 90° (1.01 nm²) that is 20 Å high.", "dft": "Plane-wave PAW DFT, with a cutoff of 510 eV (around which the plane waves fade out), a 4×4 mesh of k-points shifted from Γ by 0.5 and 0.5 of a step, Gaussian smearing of 0.2 eV and a dipole correction. Each gas is one molecule in a box, at the same cutoff. Structures were converged on r²SCAN+rVV10's own forces, to 0.03 eV/Å unless a doubt says otherwise, by our optimiser, in which a learned potential only chooses the next point. Each energy is then a single point with a search for lower electronic states, magnetic ones included. The values in rev-vdW-DF2 and RPBE are such single points on r²SCAN+rVV10's structures, and not those methods' own minima or saddles. RPBE has no dispersion term, so can put a state that dispersion binds, as it does a large adsorbed molecule, far too high.", "search": "Paths were searched with the potential PET-MAD (PET-MAD-S 1.6, learned from r²SCAN without spin), with D3(BJ) added. From 2 choices of reacting atoms it relaxed 98 poses with the bonds half made, tried to climb from 11 of them to saddles, and drove the bonds from 10 other starts, and found 21 paths, repeats included. The choices were of these sorts: with H pulled along the terrace; with H pulled off the terrace. 5 of the lowest paths were then tried in DFT. The record gives the lowest, preferring those without side reactions. Each saddle has a negative curvature in DFT, and was followed down on both sides. A lower path, or another reaction altogether, may exist. Beside those counts, a second search from 27 new starts, with another learned potential, offered DFT one further path. The path leaves out a move of over 1 Å on the terrace. So a learned potential tried 110 hops, turns and uptakes, in search of a whole route, with any minima that the terrace's symmetry or an exchange of like atoms relates taken as one. DFT sized 1 route, by a few steps of relaxation at new minima, and across the proposed modes of new saddles.", "zero_point_terms": "They are harmonic, from the vibrations of 7 atoms at and around the reacting bonds, with all the others held.", "warnings": "The optimiser's points go through the program's interface for dynamics, which can warn of a trajectory's energy whenever the search jumps to an unrelated structure. A real change of electronic state at a given structure shows against its single point, and is then listed as a doubt."}, "known_errors": ["This sort of step hasn't been checked against measurements. In a related check of 14 measured bonds of H, O, Cl and I atoms to metals, r²SCAN+rVV10 overbound by a mean 12% (28% in the four with a halogen), where RPBE erred by 5%.", "In 25 such steps whose site and path were searched again, from other seeds and harder, the barrier moved by a mean 0.09 eV (16%). It fell by 0.1 to 0.2 eV in four, and rose by 0.1 to 0.5 eV in six. ", "Energies are electronic ones, extrapolated to no smearing, with no zero-point, thermal or entropy terms and no spin–orbit coupling. They hold for this slab and coverage, and the slab's size wasn't varied for this case.", "The adatom stands for one that a step edge, an ion or earlier etching has supplied, and the cost of making it isn't included. Real metals often etch through a thicker reacted layer, or as dimers and trimers, which weren't calculated."], "reacting_bonds": {"mechanism_searched": "The adatom binds one more H, which may also stay bound to the terrace. The path ends at the adsorbed CuH, if that has a minimum, and the desorption is then given only as an energy.", "bonds_to_form": ["Cu65–H66"], "bonds_free_to_break_or_stay": ["Cu62–H66", "Cu59–H66"]}, "outcome": "One saddle was found on the path. The step's largest rise is from the surface before the step to the products apart. The barrier counts from before a move of 2.5 Å to the path's start, whose own saddle wasn't located. At the path's end the new ligand is on 2 terrace atoms.", "values": [{"quantity": "barrier", "definition": "The energy of the saddle less that of the surface before the step. The path itself starts 0.11 eV above the latter, and no saddle between those two was converged.", "eV": {"r²SCAN+rVV10": 0.22, "rev-vdW-DF2": 0.22, "RPBE": 0.23}, "agreement": "The slab's 2 methods with dispersion span 0.00 eV, or 0% of r²SCAN+rVV10's value.", "zero_point_term_to_add_eV": {"r²SCAN+rVV10": -0.01}}, {"quantity": "reverse barrier", "definition": "The energy of the saddle less that of the path's end.", "eV": {"r²SCAN+rVV10": 0.08, "rev-vdW-DF2": 0.07, "RPBE": 0.06}, "agreement": "The slab's 2 methods with dispersion span 0.01 eV.", "zero_point_term_to_add_eV": {"r²SCAN+rVV10": -0.05}}, {"quantity": "largest rise", "definition": "Each method's own largest rise from one state to a later one, between the reactants and the products, among the states that it calculated. In r²SCAN+rVV10 it's from the surface before the step to the products apart.", "eV": {"r²SCAN+rVV10": 3.17, "rev-vdW-DF2": 2.58, "RPBE": 2.02}, "agreement": "The slab's 2 methods with dispersion span 0.59 eV, or 19% of r²SCAN+rVV10's value.", "zero_point_term_to_add_eV": {"r²SCAN+rVV10": -0.02}}, {"quantity": "reaction energy", "definition": "The energy of the products apart less that of the surface before the step. It's negative where the step releases energy. The surface after was relaxed from this path's end, and may not be in its lowest form.", "eV": {"r²SCAN+rVV10": 3.17, "rev-vdW-DF2": 2.58, "RPBE": 2.02}, "agreement": "The slab's 2 methods with dispersion agree on the sign, and span 0.59 eV, or 19% of r²SCAN+rVV10's value. RPBE, without dispersion, has the same sign as r²SCAN+rVV10.", "zero_point_term_to_add_eV": {"r²SCAN+rVV10": -0.02}}, {"quantity": "reaction energy before anything leaves", "definition": "The energy of the path's end less that of the surface before the step. The path's end may not be the adsorbed product's lowest form.", "eV": {"r²SCAN+rVV10": 0.14, "rev-vdW-DF2": 0.15, "RPBE": 0.17}, "agreement": "The slab's 2 methods with dispersion agree on the sign, and span 0.01 eV, or 7% of r²SCAN+rVV10's value. RPBE, without dispersion, has the same sign as r²SCAN+rVV10.", "zero_point_term_to_add_eV": {"r²SCAN+rVV10": 0.04}}, {"quantity": "desorption energy of what leaves", "definition": "The energy of the products apart less that of the path's end. It includes the surface's relaxation afterwards, and no barrier to it was searched for. The path's end may not be the adsorbed product's lowest form.", "eV": {"r²SCAN+rVV10": 3.03, "rev-vdW-DF2": 2.43, "RPBE": 1.85}, "agreement": "The slab's 2 methods with dispersion agree on the sign, and span 0.60 eV, or 20% of r²SCAN+rVV10's value. RPBE, without dispersion, has the same sign as r²SCAN+rVV10.", "zero_point_term_to_add_eV": {"r²SCAN+rVV10": -0.06}}], "rate_constants": {"about": "log₁₀ of rates in s⁻¹ over one saddle at one site, by harmonic transition-state theory. Each takes its method's energies, and r²SCAN+rVV10's quantum vibrations of the atoms that the zero-point terms cover, with those under 50 cm⁻¹ raised to that. The spread is that of the methods with dispersion. It isn't the whole error, since tunnelling, other paths, anharmonic motion and the other atoms' entropy are left out. None is given where a barrier is too low for the theory, or from a molecule that the method binds by under 3kT. They haven't been checked against measurements, and aren't rates of growth or etching.", "tables": [{"of": "From the surface before the step over the saddle. The products lie above this saddle, so the whole step can be far slower.", "rates": [{"celsius": 25, "log10_per_second": {"r²SCAN+rVV10": 9.1, "rev-vdW-DF2": 9.2, "RPBE": 9.0}, "spread_in_decades": 0.1}, {"celsius": 250, "log10_per_second": {"r²SCAN+rVV10": 10.8, "rev-vdW-DF2": 10.8, "RPBE": 10.7}, "spread_in_decades": 0.0}, {"celsius": 600, "log10_per_second": {"r²SCAN+rVV10": 11.7, "rev-vdW-DF2": 11.7, "RPBE": 11.6}, "spread_in_decades": 0.0}]}]}, "notes": ["A separate search found no form of the adsorbed product that lies more than 0.05 eV below the path's end in r²SCAN+rVV10."], "states": {"about": "All of these are r²SCAN+rVV10's, unless a key names another method. An atom's number is its place in the cell, and a bonded neighbour is any atom within about 1.3 times the sum of the covalent radii, which at a saddle can be a mere contact. Energies count from the surface before the step, with any arriving gas far away. An imaginary wavenumber is from DFT's curvature along a direction that the optimiser's model gave, so its size is a lower limit. Stiff vibrations are the harmonic ones above 1300 cm⁻¹, of the atoms around the reacting bonds alone. Where a molecule has no bound empty level, its LUMO is a state of its box. A d band's centre is taken from 10 eV below the Fermi level to 5 eV above. The dipole is the whole cell's, and is positive where its positive end is on top.", "in_order": [{"state": "the surface before the step", "is": "a minimum", "energy_eV": 0.0, "lengths_Å": {"Cu65–H66": 3.71, "Cu62–H66": 1.84, "Cu59–H66": 1.86}, "bonded_neighbours_Å": {"Cu59": "H66 1.86, 8 Cu at 2.49 to 2.54", "Cu62": "H66 1.84, 9 Cu at 2.39 to 2.57", "Cu65": "Cu49 2.37, Cu61 2.38, Cu50 2.38, Cu62 2.39", "H66": "Cu62 1.84, Cu59 1.86, Cu58 1.87, Cu63 1.87"}, "bader_charges_e": {"Cu59": 0.06, "Cu62": 0.07, "Cu65": -0.03, "H66": -0.3}, "work_function_eV": 4.5, "d_band_centres_from_the_fermi_level_eV": {"Cu59": -2.69, "Cu62": -2.82, "Cu65": -2.21}, "dipole_e_Å": 0.09}, {"state": "the path's start", "is": "a minimum", "energy_eV": 0.11, "lengths_Å": {"Cu65–H66": 2.9, "Cu62–H66": 1.96, "Cu59–H66": 1.78}, "other_bonds_since_the_reactants": "Cu51–Cu65 and Cu63–Cu65 formed, and Cu49–Cu65 and Cu61–Cu65 parted"}, {"state": "the saddle", "is": "a saddle", "energy_eV": 0.22, "lengths_Å": {"Cu65–H66": 2.18, "Cu62–H66": 1.73, "Cu59–H66": 2.31}, "angles_deg": {"Cu62–H66–Cu65": 74, "Cu59–H66–Cu65": 145}, "imaginary_wavenumber_per_cm": 513, "bonded_neighbours_Å": {"Cu59": "8 Cu at 2.48 to 2.53", "Cu62": "H66 1.73, 9 Cu at 2.37 to 2.60", "Cu65": "Cu63 2.37, Cu62 2.37, Cu51 2.38, Cu50 2.38", "H66": "Cu62 1.73, Cu63 1.73"}, "bader_charges_e": {"Cu59": 0.03, "Cu62": 0.06, "Cu65": 0.05, "H66": -0.28}, "work_function_eV": 4.48, "dipole_e_Å": 0.1, "other_bonds_since_the_reactants": "Cu51–Cu65 and Cu63–Cu65 formed, and Cu49–Cu65, Cu58–H66 and Cu61–Cu65 parted"}, {"state": "the path's end", "is": "a minimum", "energy_eV": 0.14, "lengths_Å": {"Cu65–H66": 1.68, "Cu62–H66": 1.77, "Cu59–H66": 2.85}, "bonded_neighbours_Å": {"Cu59": "8 Cu at 2.47 to 2.53", "Cu62": "H66 1.77, 9 Cu at 2.39 to 2.63", "Cu65": "H66 1.68, Cu51 2.37, Cu50 2.37, Cu63 2.39, Cu62 2.39", "H66": "Cu65 1.68, Cu62 1.77, Cu63 1.77"}, "bader_charges_e": {"Cu59": -0.01, "Cu62": 0.08, "Cu65": 0.12, "H66": -0.29}, "work_function_eV": 4.5, "dipole_e_Å": 0.08, "other_bonds_since_the_reactants": "Cu51–Cu65 and Cu63–Cu65 formed, and Cu49–Cu65, Cu58–H66 and Cu61–Cu65 parted"}, {"state": "the surface after the step", "is": "a minimum", "bonded_neighbours_Å": {"Cu59": "8 Cu at 2.49 to 2.52", "Cu62": "8 Cu at 2.49 to 2.52"}, "bader_charges_e": {"Cu59": -0.02, "Cu62": -0.02}, "work_function_eV": 4.66, "dipole_e_Å": 0.01}, {"state": "the leaving gas", "is": "a molecule of CuH", "lengths_Å": {"Cu65–H66": 1.44}, "stiff_vibrations_per_cm": [2052], "bonded_neighbours_Å": {"Cu65": "H66 1.44", "H66": "Cu65 1.44"}, "bader_charges_e": {"Cu65": 0.18, "H66": -0.18}, "homo_lumo_gap_eV": {"r²SCAN+rVV10": 2.95}}]}, "structures": {"about": "Positions in Å of the reacting groups and the atoms that hold them, with the vacuum along +z. The minima and saddles are r²SCAN+rVV10's. The slab is periodic in its plane, so two bonded atoms may be printed a cell apart.", "the path's start": "Cu50 5.06 7.53 11.33; Cu51 5.05 10.09 11.33; Cu58 0.00 7.57 11.34; Cu59 0.00 10.06 11.34; Cu62 2.50 7.54 11.39; Cu63 2.49 10.08 11.39; Cu65 3.85 8.81 12.92; H66 1.12 8.81 11.96", "the saddle": "Cu50 5.07 7.53 11.34; Cu51 5.07 10.09 11.34; Cu58 -0.01 7.56 11.33; Cu59 -0.01 10.07 11.33; Cu62 2.47 7.53 11.38; Cu63 2.47 10.09 11.38; Cu65 3.78 8.81 12.89; H66 1.70 8.81 12.26", "the path's end": "Cu50 5.09 7.53 11.32; Cu51 5.09 10.10 11.32; Cu58 -0.03 7.55 11.31; Cu59 -0.03 10.07 11.31; Cu62 2.46 7.53 11.40; Cu63 2.46 10.09 11.40; Cu65 3.84 8.81 12.87; H66 2.18 8.81 12.59"}, "run_times": ["search for an adatom's site with the learned potential PET-MAD and D3(BJ), 2 runs (66 atoms): 206 to 301 s each on 16 vCPUs (AMD EPYC, Intel Xeon).", "r²SCAN+rVV10 relaxation, with the learned potential PET-MAD choosing the steps, 7 runs (64 to 66 atoms): 97 to 400 s each on 16 vCPUs (AMD EPYC, Intel Xeon).", "r²SCAN+rVV10 single point, with a search for lower electronic states, 10 runs (64 to 66 atoms): 364 to 1,031 s each on 16 vCPUs (AMD EPYC, Intel Xeon).", "r²SCAN+rVV10 relaxations of a molecule in the DFT code, from several shapes and spins (2 atoms): 174 s on 8 vCPUs (AMD EPYC).", "search for the step's paths with the learned potential PET-MAD and D3(BJ) (66 atoms): 708 s on 16 vCPUs (AMD EPYC).", "starts for a second search with the learned potential PET-MAD and D3(BJ) (66 atoms): 292 s on 8 vCPUs (AMD EPYC).", "searches for saddles and their ends with a learned potential, and not DFT, 6 runs (66 atoms): 4 to 18 s each on one shared H100.", "single points on a second search's paths with the learned potential PET-MAD and D3(BJ) (66 atoms): 24 s on 4 vCPUs (AMD EPYC).", "r²SCAN+rVV10 search for saddles and their ends in the DFT code, with the learned potential PET-MAD choosing the steps (66 atoms): 1,902 s on 16 vCPUs (AMD EPYC).", "r²SCAN+rVV10 relaxation of a molecule in the DFT code, with the learned potential PET-MAD choosing the steps, 2 runs (2 atoms): 23 to 26 s each on 8 vCPUs (AMD EPYC, Intel Xeon).", "r²SCAN+rVV10 single point of a molecule in the DFT code, with a search for lower electronic states, 2 runs (2 atoms): 28 to 32 s each on 8 vCPUs (AMD EPYC, Intel Xeon).", "rev-vdW-DF2 single point of a molecule in the DFT code, with a search for lower electronic states (2 atoms): 21 s on 8 vCPUs (AMD EPYC).", "RPBE single point of a molecule in the DFT code, with a search for lower electronic states (2 atoms): 8 s on 8 vCPUs (Intel Xeon).", "rev-vdW-DF2 single point, with a search for lower electronic states, 2 runs (66 atoms): 413 to 464 s each on 16 vCPUs (AMD EPYC, Intel Xeon).", "RPBE single point, with a search for lower electronic states, 2 runs (66 atoms): 236 to 250 s each on 16 vCPUs (AMD EPYC, Intel Xeon).", "rev-vdW-DF2 single points on 3 structures in the DFT code, with a search for lower electronic states (66 atoms): 1,413 s on 16 vCPUs (Intel Xeon).", "RPBE single points on 3 structures in the DFT code, with a search for lower electronic states (66 atoms): 1,009 s on 16 vCPUs (Intel Xeon).", "r²SCAN+rVV10 force constants by finite differences in the DFT code, 4 runs (64 to 66 atoms): 673 to 1,106 s each on 16 vCPUs (AMD EPYC).", "r²SCAN+rVV10 force constants by finite differences in the DFT code (2 atoms): 36 s on 8 vCPUs (Intel Xeon).", "relaxations with a learned potential, and not DFT (66 atoms): 1 s on one shared H100.", "r²SCAN+rVV10 rough relaxation of a proposed saddle across its mode in the DFT code, with the learned potential PET-MAD choosing the steps, 3 runs (66 atoms): 78 to 82 s each on 16 vCPUs (AMD EPYC).", "r²SCAN+rVV10 rough relaxation of a proposed minimum in the DFT code, with the learned potential PET-MAD choosing the steps, 2 runs (66 atoms): 135 to 160 s each on 16 vCPUs (AMD EPYC 9755)."]}